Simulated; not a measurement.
{"formula": "MgPd4Ag", "space_group": "Cmmm", "property": "relaxed structure and formation energy", "method": {"name": "r²SCAN", "program": "dft", "known_error": "On alloys and other crystals with few anions or none in our tests, it missed measured formation enthalpies by 0.05 eV per atom and volumes by 1.5% on average. Its competing phases and elements may have used any of our builds. Put on one zero, their energies agreed within 0.13 meV per atom in nine of ten, but about one magnetic run in fifty ended in another state."}, "notes": ["A learned potential took the relaxation's first steps, and DFT finished it. No distortion of lower symmetry was looked for, except any that an order of spins or orbitals brings, so the crystal may be unstable against one.", "The hull is built from a list of measured and predicted phases of these elements, in the same method. Most of those were relaxed by a learned potential and then loosely by DFT, which in a few left the potential's cell as it was.", "In our tests the cohesive energies of 22 transition metals missed by 0.4 eV per atom on average, and a compound carries its elements' errors in proportion.", "The states at the Fermi level are averaged over about 0.1 eV.", "A label such as Pd1 counts that element's sites, in the structure's order.", "The formation energy is relative to hcp Mg, fcc Pd (ferromagnetic in r²SCAN, unlike the real metal; the moments lower that metal by about 10 meV per Pd atom) and fcc Ag.", "Our list of phases has no other structure of this formula, so none was compared."], "structure": {"cell": {"a": 3.988, "b": 11.664, "c": 3.982}, "sites": [["Mg", "2a", 0, 0, 0], ["Pd", "4i", 0, 0.3334, 0], ["Pd", "4j", 0, 0.1668, 0.5], ["Ag", "2c", 0.5, 0, 0.5]], "relaxed_in": "r²SCAN", "before_relaxation": {"source": "a calculated one from the Alexandria database", "space_group": "Cmmm", "cell": {"a": 4.025, "b": 11.849, "c": 4}, "sites": [["Mg", "2a", 0, 0, 0], ["Pd", "4i", 0, 0.333, 0], ["Pd", "4j", 0, 0.167, 0.5], ["Ag", "2c", 0.5, 0, 0.5]]}}, "values": {"formation_energy_eV_per_atom": -0.309, "energy_above_hull_meV_per_atom": 30, "cohesive_energy_eV_per_atom": 3.81, "band_gap_eV": 0.0, "states_at_fermi_level_per_eV_per_atom": 0.45, "unenhanced_sommerfeld_coefficient_mJ_per_K2_per_mol_of_atoms": 1.05, "density_g_per_cm3": 10.0, "volume_Å3_per_atom": 15.44, "magnetic_order": "none", "dimensions_of_bonding": 3, "is_polar": false, "nearest_neighbours_Å": {"Mg–Pd": 2.78, "Pd–Ag": 2.78, "Pd–Pd": 2.78}, "neighbours": {"Mg": "8 Pd at 2.78 Å and 4 Ag at 2.82 Å [cuboctahedron]", "Pd1": "8 Pd (2 at 2.78, 2 at 2.79 and 4 at 2.82 Å), 2 Ag at 2.78 Å and 2 Mg at 2.78 Å [cuboctahedron]", "Pd2": "8 Pd (4 at 2.78 and 4 at 2.82 Å), 2 Mg at 2.78 Å and 2 Ag at 2.79 Å [cuboctahedron]", "Ag": "8 Pd (4 at 2.78 and 4 at 2.79 Å) and 4 Mg at 2.82 Å [cuboctahedron]"}, "shortest_distances_of_other_pairs_Å": {"Mg–Mg": 3.98, "Ag–Ag": 3.98}, "lowest_mixture_of_other_formulas": [{"formula": "MgPd3", "space_group": "I4/mmm", "share_of_atoms": 0.667, "formation_energy_eV_per_atom": -0.471, "structure_is_from": "the Materials Project"}, {"formula": "PdAg", "space_group": "R-3m", "share_of_atoms": 0.333, "formation_energy_eV_per_atom": -0.076, "structure_is_from": "the Materials Project"}], "energy_above_that_mixture_meV_per_atom": 30}, "notes_on_the_results": {"notes": ["No lower state came from starting with parallel spins."]}, "run_times": {"relaxation_and_ground_state": ["The learned potential PET-MAD, first guess at the structure, which DFT may not use (6 atoms): 13 s on 4 vCPUs (Intel Xeon).", "r²SCAN single point, 5 runs (6 atoms): from 6 s (324 k-points, light settings) to 13 s (972 k-points) on 4 vCPUs (AMD EPYC), summing to 47 s.", "r²SCAN relaxation (6 atoms, 400 k-points, 5 steps): 19 s on 4 vCPUs (AMD EPYC).", "r²SCAN relaxation (6 atoms, 972 k-points, 4 steps): 9 s on 16 vCPUs (AMD EPYC).", "r²SCAN single point with band energies (6 atoms, 480 k-points, bands at 369 k-points): 7 s on 16 vCPUs (AMD EPYC).", "Together these used 9.5 vCPU-minutes."]}}